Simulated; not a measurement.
{"material": "perovskite SrZrO₃ with 1 In for Zr and 1 F for O in 8 formula units, in the lowest arrangement found, stress-free", "wanted": "its permittivity, soft modes and gap, as a capacitor's dielectric", "series": ["perovskite SrMO₃ with 1 In for M and 1 F for O in 8 formula units, in the lowest arrangement found, stress-free: M changes", "perovskite SrZrO₃ with 1 M for Zr and 1 F for O in 8 formula units, in the lowest arrangement found, stress-free: M changes", "perovskite AZrO₃ with 1 In for Zr and 1 F for O in 8 formula units, in the lowest arrangement found, stress-free: A changes", "perovskite SrZrO₃ with 1 In for Zr in 8 formula units, made neutral, in the lowest arrangement found, stress-free: what makes it neutral changes"], "method": "Plane-wave PAW DFT in VASP 6.6.1 (a patched build, r10), at 0 K and without spin, in a neutral periodic cell, Sr₈Zr₇InO₂₃F. It has a cutoff of 600 eV, mostly the GW potentials, a correction for Pulay stress, and 8 k-points, moved a quarter of a step off Γ. The learned potential PET-MAD relaxed all 3 distinct arrangements of the added and missing atoms. It then searched for distortions from 40 shaken starts, and PBEsol relaxed its lowest 3 minima and went on from the lowest. Each functional relaxed the atoms and the lattice itself, and went on downhill wherever a vibration at Γ was unstable, alone or with a strain, whose stiffness was taken from the learned potential. So only distortions with this cell's period were tried. Force constants are by central differences: along all 117 directions in PBEsol, and along the soft and polar ones (17 in r²SCAN+rVV10 and 18 in the LDA) in the others, with PBEsol's between the rest. Optical permittivities and Born charges are by perturbation theory, which VASP doesn't have for meta-GGAs. So each permittivity that is labelled r²SCAN+rVV10 has that functional's structure and forces, but PBEsol's optical part and Born charges on that structure. For fields of 1 MV/cm, the atoms are relaxed at fixed strain under the field's forces on their zero-field Born charges, with the symmetry that the field leaves. Gaps are on a finer mesh through Γ. A hybrid's is for the r²SCAN+rVV10 structure, as PBEsol's gap there plus the hybrid's change from it on a coarse mesh. The dielectric-dependent hybrid is PBE0 with its share of exact exchange set to 1 over PBEsol's mean optical permittivity there.", "definitions": "Permittivities are relative and at fixed strain, for one domain with classical ions at 0 K, and have no part from moving walls, hopping defects or carriers. a, b and c are the conventional axes of the ideal perovskite structure, as this cell deforms them. Where it shears them, values along a, b and c are along the three perpendicular directions that lie nearest to them. A mean is a third of the trace. A numerical range is for every force constant being 0.1 eV/Å² stiffer or softer, and a permittivity is given as over a value where a direction that carries a dipole is too flat to resolve. The permittivity between two fields is the change in electric displacement over the change in field, each applied to the relaxed cell. An axis's soft mode is the lowest transverse vibration that gives at least a tenth of the ions' permittivity along it, or else the one that gives most. Where several give about a tenth, a slight change in the forces can change which that is. A negative frequency is an imaginary one. A polar distortion is one that allows a polarisation which the ions on their ideal sites wouldn't, and may be only a dopant's off-centring. Shifts are from the nearest ideal sites, less the anions' mean shift. Their polarisation has no part from the electrons, and includes that of the atoms that move around a dopant or vacancy, which isn't ferroelectricity. Space groups hold within 0.012 Å, and coordinations are Hoppe's effective ones. A cell's framework is the bonds of the cations on Zr's sites, up to 1.3 times each one's mean length. The cell counts as its phase while it keeps most of the ideal framework's bonds, gains few others, and keeps roughly its shape, so it may be tilted, distorted, or rebuilt around a dopant.", "known_errors": ["Against measurements, where the first method is judged by marks that were set beforehand. In these checks alone, a cell with any polar distortion counts as having a 1/ε of 0, since none of the measured crystals is ferroelectric.", "1/ε of zirconates, hafnates, scandates and like perovskites at room temperature, in r²SCAN+rVV10, PBEsol and the LDA: 22 values are off by a mean 10%, 13% and 11%, or with signs −2.5%, −8% and −2.3% (mark 20%). That passes.", "1/ε between undoped oxides or their axes, in r²SCAN+rVV10, PBEsol and the LDA: 20 changes are off by 23%, 24% and 26% of their mean size (mark 50%); the sign is right in 20, 20 and 20 of 20 (mark 80%). That passes. Scored again afterwards, with each polar cell's own permittivity: 20 changes are off by 24%, 26% and 26% of their mean size; the sign is right in 20, 19 and 20 of 20.", "1/ε with doping or alloying, in rutile, perovskites and MgO, where Al in rutile has only a sign, in r²SCAN+rVV10, PBEsol and the LDA: 7 changes are off by 132%, 122% and 136% of their mean size (mark 50%); the sign is right in 8, 5 and 7 of 10 (mark 80%). That misses. Scored again afterwards, with each polar cell's own permittivity: 7 changes are off by 62%, 72% and 63% of their mean size; the sign is right in 8, 6 and 7 of 10.", "The permittivity in a field has no check against measurements for such oxides.", "Undoped oxides' soft modes at room temperature, in r²SCAN+rVV10, PBEsol and the LDA: 11 values are off by a mean 17%, 27% and 15%, or with signs −14%, −27% and −9% (mark 15%). That misses.", "Undoped oxides' lattice constants at room temperature, in r²SCAN+rVV10, PBEsol and the LDA: 12 values are off by a mean 0.2%, 0.3% and 1.2%, or with signs −0.2%, −0.3% and −1.2% (mark 0.5%). That passes.", "Undoped oxides' optical permittivity, which for the first method is PBEsol's on its structure, in r²SCAN+rVV10, PBEsol and the LDA: 7 values are off by a mean 15%, 16% and 15%, or with signs 15%, 16% and 15% (mark 10%). That misses.", "Undoped oxides' gaps, mostly optical ones, in HSE06, the dielectric-dependent hybrid, r²SCAN+rVV10, PBEsol and the LDA: 18 values are off by a mean 8%, 6%, 29%, 42% and 40%, or with signs −2.6%, 3.0%, −29%, −42% and −40% (mark 10%); 11 changes are off by 38%, 20%, 38%, 48% and 43% of their mean size (mark 50%); the sign is right in 10, 11, 10, 9 and 10 of 11 (mark 80%). That passes.", "A ferroelectric cell's permittivity is that of one frozen domain. So a dopant or strain that makes it more polar can lower it here, and yet raise it at room temperature, by bringing the Curie point nearer. No such permittivity has a check against measurements.", "A finer k-mesh moved a soft mode's force constant by up to 0.1 eV/Å² in rutile, anatase and SrTiO₃, which is about 3% of a permittivity of 100, and 30% of one of 1,000. Equivalent axes can differ by as much. Four cases were repeated whole on finer meshes, which moved their gaps by under 1%.", "In the first 63 repeats in Quantum ESPRESSO, with other potentials, PBEsol's 1/ε differed by a median 3%. Soft crystals differed more: KTaO₃'s permittivity was about 330 here and 2,500 there, and BaO's 109 and 75.", "A doped cell is one arrangement, and not an average over them. So the arrangement, and the cell's shape, can decide the sign of a change, and of a trend with the share.", "The learned potential slightly favours polar forms. Of the first 135 cells that were searched again from another seed, two ended lower, by 1 and 4 meV per formula unit. "], "doubts": ["Some of these results are doubtful; see the notes after them."], "static_permittivity_along_a_b_c": {"r²SCAN+rVV10": [27.7, 32.6, 28.0], "PBEsol": [29.4, 35.9, 29.8], "LDA": [26.5, 31.7, 26.4]}, "mean_static_permittivity": {"r²SCAN+rVV10": 29.4, "PBEsol": 31.7, "LDA": 28.2}, "principal_static_permittivities": {"r²SCAN+rVV10": [26.2, 29.4, 32.7], "PBEsol": [28.0, 31.0, 36.0], "LDA": [25.4, 27.3, 31.9]}, "optical_permittivity_along_a_b_c": {"PBEsol on the r²SCAN+rVV10 structure": [4.55, 4.44, 4.55], "PBEsol": [4.55, 4.44, 4.55], "LDA": [4.54, 4.43, 4.55]}, "along b (the most polarisable axis in PBEsol)": {"static_permittivity's_numerical_range": {"r²SCAN+rVV10": [31.7, 33.6], "PBEsol": [34.7, 37.2], "LDA": [30.8, 32.7]}, "permittivity_between_fields_of_±1_MV_per_cm": {"r²SCAN+rVV10": 32.5, "PBEsol": 35.8, "LDA": 31.9}, "polarisation_gained_in_each_field_uC_per_cm2": {"r²SCAN+rVV10": [2.79, 2.79], "PBEsol": [3.08, 3.08], "LDA": [2.75, 2.72]}, "energy_stored_in_each_field_J_per_cm3": {"r²SCAN+rVV10": [1.38, 1.4], "PBEsol": [1.54, 1.54], "LDA": [1.38, 1.36]}}, "soft_mode_along_a_b_c_per_cm": {"r²SCAN+rVV10": [216, 116, 216], "PBEsol": [199, 112, 208], "LDA": [213, 117, 218]}, "its_share_of_the_ions'_permittivity": {"r²SCAN+rVV10": [0.19, 0.12, 0.18], "PBEsol": [0.11, 0.18, 0.17], "LDA": [0.2, 0.16, 0.11]}, "the_cell's_lowest_and_highest_optical_vibration_per_cm": {"PBEsol": [73, 768]}, "gap_eV": {"r²SCAN+rVV10": 4.08, "PBEsol": 3.56, "LDA": 3.55, "HSE06": 5.12, "dielectric-dependent hybrid": 5.62}, "dielectric-dependent_hybrid's_share_of_exact_exchange": 0.222, "space_group": {"r²SCAN+rVV10": "P1, with a polar distortion", "PBEsol": "P1, with a polar distortion", "LDA": "P1, with a polar distortion"}, "a_b_c_A": {"r²SCAN+rVV10": [4.102, 4.113, 4.102], "PBEsol": [4.093, 4.104, 4.093], "LDA": [4.058, 4.065, 4.059]}, "angles_deg": {"r²SCAN+rVV10": [90.0, 89.5, 90.1], "PBEsol": [90.0, 89.4, 90.1], "LDA": [90.0, 89.4, 90.1]}, "volume_per_formula_unit_A3": {"r²SCAN+rVV10": 69.2, "PBEsol": 68.74, "LDA": 66.95}, "mean_polar_shift_of_Zr_along_a_b_c_A": {"r²SCAN+rVV10": [0.002, 0.02, -0.006], "PBEsol": [0.002, 0.019, -0.006], "LDA": [0.001, 0.018, -0.006]}, "polarisation_of_the_ions'_shifts_by_formal_charges_uC_per_cm2": {"r²SCAN+rVV10": 1.5, "PBEsol": 1.5, "LDA": 1.5}, "mean_angle_at_the_anions_that_join_octahedra_deg": {"r²SCAN+rVV10": 154.9, "PBEsol": 154.3, "LDA": 153.4}, "what_explains_them_in_r²SCAN+rVV10": {"by_element": {"Sr": {"mean_bond_A": 2.657, "shortest_bond_A": 2.472, "coordination": 7.6, "largest_shift_A": 0.22, "mean_PBEsol_born_charge_along_a_b_c_e": [2.5, 2.48, 2.5]}, "Zr": {"mean_bond_A": 2.095, "shortest_bond_A": 1.955, "coordination": 6.0, "largest_shift_A": 0.12, "mean_PBEsol_born_charge_along_a_b_c_e": [5.83, 5.7, 5.81]}, "In": {"mean_bond_A": 2.139, "shortest_bond_A": 2.104, "coordination": 5.9, "largest_shift_A": 0.09, "mean_PBEsol_born_charge_along_a_b_c_e": [3.81, 3.25, 3.86]}, "O": {"largest_shift_A": 0.58, "mean_PBEsol_born_charge_along_a_b_c_e": [-2.75, -2.64, -2.75]}, "F": {"largest_shift_A": 0.55, "mean_PBEsol_born_charge_along_a_b_c_e": [-1.35, -2.26, -1.24]}}, "framework's_bonds": {"ideal": 48, "lost": 0, "new": 0}, "valence_edge": {"over_the_mean_potential_at_the_oxygen_cores_eV": 121.77, "elements'_shares": {"O": 0.87, "In": 0.09}}, "conduction_edge": {"over_the_mean_potential_at_the_oxygen_cores_eV": 125.85, "elements'_shares": {"Zr": 0.87, "Sr": 0.07, "O": 0.06}}}, "changes": {"from": "perovskite SrZrO₃, stress-free", "1000 over the mean static permittivity": {"r²SCAN+rVV10": 4.9, "PBEsol": 4.8, "LDA": 5.0, "methods_agree_on_the_sign": "yes"}, "the permittivity between fields of ±1 MV/cm along the most polarisable axis": {"r²SCAN+rVV10": -3.4, "PBEsol": -3.6, "LDA": -3.2, "methods_agree_on_the_sign": "yes"}, "the gap, in eV": {"r²SCAN+rVV10": -0.22, "PBEsol": -0.2, "LDA": -0.25, "HSE06": -0.23, "dielectric-dependent hybrid": -0.15, "methods_agree_on_the_sign": "yes"}}, "r²SCAN+rVV10_structure": {"cell_A": [[8.203, -0.004, 0.032], [-0.004, 8.225, 0.0], [0.032, 0.0, 8.204]], "fractional_positions": {"Sr": "0.9756 0.9981 0.9935; 0.9867 0.9977 0.4793; 0.0180 0.5035 0.0120; 0.0094 0.5062 0.5180; 0.4903 0.9960 0.9800; 0.4792 0.9966 0.4874; 0.5107 0.5024 0.0205; 0.5255 0.5035 0.5063", "Zr": "0.2496 0.2490 0.2504; 0.2537 0.2635 0.7460; 0.2495 0.7507 0.2499; 0.7492 0.2503 0.2504; 0.7503 0.2494 0.7503; 0.7492 0.7506 0.2499; 0.7500 0.7510 0.7505", "In": "0.2527 0.7397 0.7473", "O": "0.2837 0.2891 0.9979; 0.9995 0.2097 0.2170; 0.2955 0.0008 0.2165; 0.2178 0.1987 0.5021; 0.0021 0.2890 0.7837; 0.2846 0.7100 0.0027; 0.9987 0.7891 0.2162; 0.2033 0.4986 0.2796; 0.2153 0.7967 0.4970; 0.9969 0.7091 0.7847; 0.2854 0.4925 0.6899; 0.7168 0.2091 0.0007; 0.4993 0.2906 0.2845; 0.7216 0.0004 0.2954; 0.7829 0.2916 0.5006; 0.4986 0.1997 0.7202; 0.8016 0.0011 0.7237; 0.7168 0.7908 0.0015; 0.5001 0.7111 0.2843; 0.7772 0.5003 0.2049; 0.7828 0.7110 0.4996; 0.5035 0.7993 0.7189; 0.7009 0.4990 0.7784", "F": "0.2156 0.0044 0.8082"}}, "notes_on_the_results": {"doubts": ["In PBEsol the cell is polar, so its permittivity may be a frozen ferroelectric's, and far from that at room temperature."]}, "run_times": ["a search with the learned potential PET-MAD (40 atoms): 205 s on 16 vCPUs (AMD EPYC).", "PBEsol relaxation in VASP, 4 runs (40 atoms): 282 to 497 s each on 32 vCPUs (AMD EPYC, Intel Xeon).", "PBEsol forces on displaced atoms in VASP, 13 runs (40 atoms): 1,585 to 3,293 s each on 32 vCPUs (AMD EPYC, Intel Xeon).", "r²SCAN+rVV10 relaxation in VASP (40 atoms): 1,334 s on 32 vCPUs (AMD EPYC).", "PBEsol permittivity and Born charges by perturbation theory in VASP, 2 runs (40 atoms): 2,416 to 7,771 s each on 32 vCPUs (AMD EPYC, Intel Xeon).", "r²SCAN+rVV10 forces on displaced atoms in VASP, 6 runs (40 atoms): 975 to 1,800 s each on 32 vCPUs (AMD EPYC).", "r²SCAN+rVV10 relaxation under constant forces in VASP, 2 runs (40 atoms): 1,060 to 1,290 s each on 32 vCPUs (AMD EPYC).", "r²SCAN+rVV10 levels on a fine mesh in VASP (40 atoms): 861 s on 32 vCPUs (AMD EPYC).", "PBEsol relaxation under constant forces in VASP, 2 runs (40 atoms): 234 to 274 s each on 32 vCPUs (AMD EPYC, Intel Xeon).", "PBEsol levels on a fine mesh in VASP, 2 runs (40 atoms): 417 to 620 s each on 32 vCPUs (AMD EPYC, Intel Xeon).", "LDA relaxation in VASP (40 atoms): 566 s on 32 vCPUs (AMD EPYC).", "LDA forces on displaced atoms in VASP, 3 runs (40 atoms): 403 to 2,102 s each on 32 vCPUs (AMD EPYC).", "LDA permittivity and Born charges by perturbation theory in VASP (40 atoms): 8,449 s on 32 vCPUs (AMD EPYC).", "LDA relaxation under constant forces in VASP, 2 runs (40 atoms): 377 to 475 s each on 32 vCPUs (AMD EPYC, Intel Xeon).", "LDA levels on a fine mesh in VASP (40 atoms): 513 s on 32 vCPUs (AMD EPYC).", "HSE06 single point in VASP (40 atoms): 1,120 s on 32 vCPUs (AMD EPYC).", "dielectric-dependent hybrid single point in VASP (40 atoms): 1,217 s on 32 vCPUs (AMD EPYC)."]}